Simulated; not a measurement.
{"formula": "TlCuSbTe3", "space_group": "P2_1/m", "property": "relaxed structure and formation energy", "method": {"name": "r²SCAN+rVV10", "program": "our DFT code"}, "notes": ["A learned potential took the relaxation's first steps, and DFT finished it. No distortion of lower symmetry was looked for, except any that an order of spins or orbitals brings, so the crystal may be unstable against one.", "The values with spin–orbit coupling rest on a further run, with no atom moved. All the others leave it out. In our tests on six compounds, our DFT code and VASP differed by 0.01 eV per atom on average in the coupling's effect on the formation energy.", "The hull is built from a list of measured and predicted phases of these elements, in the same method. Most of those were relaxed by a learned potential and then loosely by DFT, which in a few left the potential's cell as it was.", "In our tests the cohesive energies of 22 transition metals missed by 0.4 eV per atom on average, and a compound carries its elements' errors in proportion.", "Without spin–orbit coupling, which lowers free atoms of Tl, Pb, Bi and Po, the cohesive energy is too high.", "The states at the Fermi level are averaged over about 0.1 eV.", "A label such as Te1 counts that element's sites, in the structure's order.", "The formation energy is relative to hcp Tl, fcc Cu, rhombohedral Sb and trigonal Te.", "Our list of phases has no other structure of this formula, so none was compared."], "values": {"formation_energy_eV_per_atom": -0.157, "energy_above_hull_meV_per_atom": 28, "cohesive_energy_eV_per_atom": 2.96, "band_gap_eV": 0.0, "states_at_fermi_level_per_eV_per_atom": 0.37, "unenhanced_sommerfeld_coefficient_mJ_per_K2_per_mol_of_atoms": 0.88, "density_g_per_cm3": 7.04, "volume_Å3_per_atom": 30.35, "magnetic_order": "none", "formation_energy_with_spin_orbit_eV_per_atom": -0.137, "band_gap_with_spin_orbit_eV": 0.0, "states_at_fermi_level_with_spin_orbit_per_eV_per_atom": 0.38, "dimensions_of_bonding": 3, "is_polar": false, "nearest_neighbours_Å": {"Cu–Cu": 2.55, "Cu–Te": 2.6, "Sb–Te": 3.0, "Tl–Te": 3.38}, "neighbours": {"Tl": "7 Te (1 at 3.38, 4 at 3.41 and 2 at 3.47 Å)", "Cu": "2 Cu at 2.55 Å and 4 Te (1 at 2.60, 2 at 2.62 and 1 at 2.68 Å) [CuTe₄, with angles of 100, 103, 105 and 121°]", "Sb": "6 Te at 3.00 to 3.04 Å [SbTe₆ octahedron, angles 86 to 94°]", "Te1": "3 Cu (1 at 2.60 and 2 at 2.62 Å), 1 Sb at 3.04 Å and 2 Tl at 3.47 Å", "Te2": "3 Sb (1 at 3.01 and 2 at 3.03 Å) and 2 Tl at 3.41 Å", "Te3": "1 Cu at 2.68 Å, 2 Sb at 3.00 Å and 3 Tl (1 at 3.38 and 2 at 3.41 Å)"}, "shortest_distances_of_other_pairs_Å": {"Tl–Cu": 3.71, "Cu–Sb": 3.83}, "lowest_mixture_of_other_formulas": [{"formula": "TlSbTe2", "space_group": "R-3m", "share_of_atoms": 0.667, "formation_energy_eV_per_atom": -0.243, "structure_is_from": "the Materials Project"}, {"formula": "CuTe", "space_group": "Pmmn", "share_of_atoms": 0.333, "formation_energy_eV_per_atom": -0.069, "structure_is_from": "the Materials Project"}], "energy_above_that_mixture_meV_per_atom": 28}, "structure": {"cell": {"a": 9.499, "b": 4.161, "c": 9.607, "beta": 106.41}, "sites": [["Tl", "2e", 0.2241, 0.25, 0.1847], ["Cu", "2e", 0.5631, 0.25, 0.0661], ["Sb", "2e", 0.1429, 0.25, 0.6659], ["Te", "2e", 0.476, 0.25, 0.784], ["Te", "2e", 0.8136, 0.25, 0.5469], ["Te", "2e", 0.8546, 0.25, 0.1087]], "relaxed_in": "r²SCAN+rVV10", "before_relaxation": {"source": "a calculated one from the Alexandria database", "space_group": "P2_1/m", "cell": {"a": 9.72, "b": 4.226, "c": 9.814, "beta": 107.23}, "sites": [["Tl", "2e", 0.2215, 0.25, 0.1825], ["Cu", "2e", 0.5642, 0.25, 0.0677], ["Sb", "2e", 0.1455, 0.25, 0.6651], ["Te", "2e", 0.4791, 0.25, 0.7881], ["Te", "2e", 0.8214, 0.25, 0.5476], ["Te", "2e", 0.8505, 0.25, 0.1109]]}}, "notes_on_the_results": {"notes": ["Through its 7 Te, Tl shares faces with 2 Tl, edges with 2 Tl, 3 Cu and 4 Sb, and corners with 3 Cu and 6 Sb. Through its 4 Te, Cu shares edges with 3 Tl, 2 Cu and 2 Sb, and corners with 3 Tl, 2 Cu (Cu–Te–Cu 105°) and 1 Sb. Through its 6 Te, Sb shares edges with 4 Tl, 2 Cu and 4 Sb, and corners with 6 Tl and 1 Cu.", "No lower state came from starting with parallel or opposed spins."], "on_the_method": {"known_error": "On compounds with a large volume per atom in our tests, it missed measured formation enthalpies by 0.06 eV per atom and volumes by 1.7% on average. Its competing phases and elements may have used any of our builds. Put on one zero, their energies agreed within 0.13 meV per atom in nine of ten, but about one magnetic run in fifty ended in another state."}}, "run_times": {"relaxation_and_ground_state": ["The learned potential PET-MAD, first guess at the structure, which DFT may not use (12 atoms): 15 s on 4 vCPUs (Intel Xeon).", "Our DFT code, r²SCAN+rVV10 single point (12 atoms, 24 k-points, spin-polarised): 30 s on 4 vCPUs (Intel Xeon).", "Our DFT code, r²SCAN+rVV10 single point, 11 runs (light settings): from 8 s (12 atoms, 90 k-points) to 40 s (24 atoms, 54 k-points, spin-polarised) on 16 vCPUs, summing to 3.3 min.", "Our DFT code, r²SCAN+rVV10 relaxation, 2 runs (12 atoms): 33 s (240 k-points, 4 steps) and 37 s (100 k-points, 9 steps) on 16 vCPUs (Intel Xeon).", "Our DFT code, r²SCAN+rVV10 single point with band energies (12 atoms, 120 k-points, bands at 186 k-points): 29 s on 16 vCPUs (Intel Xeon).", "Our DFT code, r²SCAN+rVV10 single point with density of states (12 atoms, 48 k-points, 384-point k-mesh for the density of states): 19 s on 16 vCPUs (Intel Xeon).", "Our DFT code, r²SCAN+rVV10+SOC single point with density of states (12 atoms, 48 k-points, 384-point k-mesh for the density of states): 66 s on 16 vCPUs (Intel Xeon).", "Together these used 1.8 vCPU-hours."]}}